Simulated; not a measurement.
{"formula": "Rb2NaBiF6", "space_group": "Fm-3m", "property": "large polarons", "method": {"name": "r²SCAN, by Fröhlich's model and Feynman's solution of it, from the band masses, the Born charges and the vibrations at Γ", "program": "dft", "known_error": "In our tests on six simple semiconductors and halides, the electrons' coupling lay within 20% of the value that follows from measurements in five (listed by Devreese, arXiv:cond-mat/0004497) and was half of it in CuCl (whose measured phonon we took from memory), and holes, edges of d or f bands and compounds of Pb, Bi or Po weren't tested."}, "notes": ["Spin–orbit coupling is left out. Where an edge is made of the levels of Bi, other than s levels, it can change that carrier's mass severalfold, and the other values change with the mass.", "Masses are in electron masses, at the polar phonons' energy from each band edge, and α is the Fröhlich coupling. The model leaves out short-range forces, which can trap a carrier whatever its α.", "The remaining notes are on the crystal's structure and ground state.", "Without spin–orbit coupling, the gap in r²SCAN of a compound of Pb, Bi or Po can be far wider than the real one, as it is in PbTe and Bi₂Te₃.", "With spin–orbit coupling a gap in r²SCAN is usually too narrow, so it needn't be nearer the real one than the gap without."], "caution": "Some of these results are doubtful; see the notes after them.", "structure": {"cell": {"a": 8.983}, "sites": [["Rb", "8c", 0.25, 0.25, 0.25], ["Na", "4a", 0, 0, 0], ["Bi", "4b", 0.5, 0.5, 0.5], ["F", "24e", 0.2496, 0, 0]], "relaxed_in": "r²SCAN", "starting_structure": "a measured one from the Crystallography Open Database"}, "values": {"electron_frohlich_coupling": null, "electron_polaron_binding_meV": null, "electron_polaron_mass_m_e": null, "hole_frohlich_coupling": null, "hole_polaron_binding_meV": null, "hole_polaron_mass_m_e": null, "mean_longitudinal_polar_phonon_meV": null}, "ground_state": {"method": "r²SCAN", "program": "dft", "energy_above_hull_meV_per_atom": 16, "magnetic_order": "none"}, "notes_on_the_results": {"notes": ["A vibration at Γ is imaginary, at 64i cm⁻¹, so the crystal would distort. That vibration's kinetic energy is 100% F.", "ε∞ is 2.24. What follows is for the undistorted crystal, and leaves out any vibration that stays imaginary with the long wave's own field. By the others, 1/ε∞ − 1/ε₀, as a mean over directions, is 0.389. The longitudinal polar modes that screen most lie between 10 and 53 meV. One mean stands for them only roughly. Of all this, only ε∞ counts as a value.", "Electrons, at L: the conductivity mass is 1.6, and α uses ⟨√m⟩² = 2.1. Summed over the polar modes, α is 13.23, and with a mean phonon of 28 meV the length √(ħ/2mω) is 8.1 Å. The polaron is bound by 591 meV, and its mass is 7500. With the band's anisotropy, the coupling is taken to add to the polaron's mass as α = 22.47 would in a round band. By direction and band, the masses run from about 0.88 to 43 or more, so one mass stands for them only roughly. The polaron's binding and mass are unsure, since so strongly coupled a carrier may well trap itself and hop, which a large polaron's model doesn't describe. None of these numbers for the electrons counts as a value, since the crystal would distort.", "Holes, at W: the conductivity mass is 5.2, and α uses ⟨√m⟩² = 6.1. Summed over the polar modes, α is 22.50, and with a mean phonon of 28 meV the length √(ħ/2mω) is 4.8 Å. The polaron is bound by 1560 meV, and its mass is 24000. By direction and band, the masses run from about 4.5 to 19 or more, so one mass stands for them only roughly. The polaron's binding and mass are unsure, since so strongly coupled a carrier may well trap itself and hop, which a large polaron's model doesn't describe. None of these numbers for the holes counts as a value, since the crystal would distort, and since their band is so far from a parabola that the fitted conductivity mass may be far too light."]}, "run_times": {"this_property": ["r²SCAN DFPT Γ-point phonons, permittivity and Born charges with their ground state (10 atoms, 4×4×4 k-mesh, further k-points of its own for the field's response): 87 s on 4 vCPUs (AMD EPYC 7R13).", "r²SCAN single point with band energies, 2 runs (10 atoms, 4×4×4 k-mesh): 9 s (bands at 35 k-points) and 11 s (bands at 56 k-points) on 4 vCPUs (AMD EPYC).", "Together these used 7.1 vCPU-minutes."]}}